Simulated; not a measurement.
{"material": "amorphous Al₀.₈Sc₀.₂O₁.₅ on GaN", "family": "amorphous insulators on GaN and silicon carbide", "design": {"channel": "GaN", "host": "Al", "guest": "Sc", "share": 0.2, "nitrogen": 0}, "what": "one cell of amorphous Al₀.₈Sc₀.₂O₁.₅", "formula": "Al40Sc10O75", "method": "Quenched from the melt with the learned potential PET-MAD, which also gave the vibrations, and relaxed with its cell in r²SCAN (our DFT code). The gap with vibrations is from one snapshot, so its difference from the gap at rest is noisy. A gap is at Γ. It passes over one filled level for every 20 anions, and up to as many empty ones that are spread over fewer than ten atoms. The number of empty levels that are passed over is 2 in r²SCAN, 0 in HSE06, and in dielectric-dependent PBE0 0 at rest and 0 in the snapshot. So those four gaps may not all end on the same level. With no empty level passed over in each, and the same filled ones, the gaps would be 4.55, 5.71, 7.22 and 7.04 eV. Our DFT code is version 0.2.0, and VASP is version 6.6.1, in our patched build r10. PET-MAD gives forces in two ways, as the gradient of its energy and by a quicker direct prediction, which needn't agree with it. This cell was quenched with the gradient, and the glasses in the method's own check against measurements with the direct forces. The optical permittivity is from r²SCAN in VASP.", "check_against_measurements": {"summary": "Barriers for holes were compared with 18 photoemission values from three groups, mostly of simple oxides on GaN. A change of insulator within one group's values was 0.63 eV off, against 1.03 eV for predicting no change, but among the metal oxides alone it was hardly better than predicting no change. Barriers for electrons failed the same check (1.6 eV off, no better than no change), and oxynitrides, the interface's own dipole and the other properties are unchecked.", "properties": {"barrier for holes": {"bar": "missed, with an error in a change of 0.63 eV, where 0.5 was allowed and predicting no change gives 1.03", "least_change_taken_as_resolved": "0.65 eV"}}, "failed": {"barrier for electrons": "an error in a change of 1.63 eV, against a bar of 0.50 and 1.60 for predicting no change"}}, "known_limit": "Against 12 measured cases on GaN and SiC, ten of this method's conduction edges were within about 0.8 eV, as often high as low. MgO's was about 3 eV too low, and that of an oxide of Al and Ti 1.5 eV too high. So a change in the barrier for electrons between insulators was no better than predicting none.", "caveats": ["By our own rule, a cell is partly crystallised if its cations' strongest Bragg peak is over half a perfect crystal's. Glassy ones have 0.15 to 0.4 of it, and some lie between.", "The hybrid's gaps of these glasses can miss those of real films by about 2 eV either way. Silica's is 9.9 eV against a measured 8.9 (Afanas'ev and Stesmans, 2000), and MgO's barriers on GaN are 2.3 eV for holes and 0.1 for electrons, against a measured 1.2 and 2.8 (Supardan and colleagues, 2019)."], "quench_ps": 13.8, "partly_crystallised": false, "density_g_cm3": 3.2, "optical_permittivity_zz": 3.06, "gap_ev": {"r2scan": 4.898, "hse06": 5.707, "dielectric_dependent_pbe0": 7.224, "dielectric_dependent_pbe0_with_vibrations": 7.038}, "cations": {"Al": {"anions_around": 4.45, "median_bond_angstrom": 1.806}, "Sc": {"anions_around": 6.3, "median_bond_angstrom": 2.123}}, "largest_force_left_ev_angstrom": 0.046, "structure_from_learned_potential": {"lattice_angstrom": [[11.218, 0.0, 0.0], [0.0, 11.218, 0.0], [0.0, 0.0, 11.218]], "sites_fractional": [["Al", 0.7478, 0.7912, 0.6915], ["O", 0.9242, 0.9133, 0.3784], ["O", 0.9496, 0.6219, 0.8308], ["O", 0.6341, 0.9572, 0.2143], ["Al", 0.8953, 0.2167, 0.1019], ["Al", 0.2968, 0.5505, 0.5509], ["O", 0.6546, 0.595, 0.4823], ["Sc", 0.741, 0.2124, 0.5406], ["Al", 0.5124, 0.3612, 0.537], ["Al", 0.0391, 0.112, 0.5675], ["Al", 0.4647, 0.9647, 0.2493], ["O", 0.0085, 0.4206, 0.7308], ["O", 0.0032, 0.4311, 0.0174], ["O", 0.8884, 0.0963, 0.5546], ["O", 0.2868, 0.4186, 0.0808], ["Al", 0.3536, 0.807, 0.4102], ["Al", 0.2668, 0.7951, 0.1298], ["O", 0.7606, 0.5533, 0.0458], ["Al", 0.7164, 0.0779, 0.2759], ["Al", 0.4814, 0.5084, 0.7634], ["O", 0.2904, 0.0941, 0.5174], ["Al", 0.9868, 0.7944, 0.0707], ["O", 0.6324, 0.1959, 0.2187], ["O", 0.8617, 0.1196, 0.2292], ["O", 0.197, 0.5796, 0.9181], ["O", 0.8855, 0.3082, 0.3862], ["O", 0.7786, 0.417, 0.8584], ["Sc", 0.5234, 0.7429, 0.9395], ["O", 0.9993, 0.1307, 0.0065], ["O", 0.6069, 0.7286, 0.1017], ["Sc", 0.8927, 0.7131, 0.3976], ["O", 0.5731, 0.5981, 0.8528], ["O", 0.2612, 0.6635, 0.4299], ["Al", 0.3147, 0.3028, 0.8148], ["O", 0.4211, 0.8167, 0.8083], ["O", 0.5828, 0.5158, 0.2613], ["O", 0.1674, 0.2827, 0.8779], ["O", 0.1351, 0.7835, 0.7311], ["O", 0.6017, 0.4009, 0.07], ["Al", 0.0526, 0.1681, 0.8511], ["Al", 0.603, 0.5662, 0.1123], ["O", 0.4689, 0.9513, 0.4114], ["O", 0.219, 0.1397, 0.0659], ["Sc", 0.1437, 0.3176, 0.0599], ["Al", 0.1534, 0.6232, 0.3143], ["Al", 0.2947, 0.5773, 0.0505], ["Sc", 0.2544, 0.0621, 0.6949], ["Al", 0.828, 0.9677, 0.4865], ["Al", 0.0623, 0.8943, 0.3145], ["Al", 0.6405, 0.7566, 0.4687], ["O", 0.4183, 0.474, 0.4696], ["O", 0.8696, 0.889, 0.7447], ["O", 0.1279, 0.8763, 0.1039], ["O", 0.321, 0.8314, 0.5774], ["O", 0.71, 0.7798, 0.8596], ["O", 0.2326, 0.6472, 0.1786], ["Al", 0.5261, 0.5687, 0.3949], ["O", 0.4531, 0.0128, 0.0952], ["O", 0.4905, 0.7214, 0.4094], ["Al", 0.8745, 0.3495, 0.7564], ["Al", 0.8185, 0.8846, 0.9153], ["O", 0.1482, 0.5116, 0.5869], ["O", 0.8269, 0.3652, 0.1452], ["O", 0.0922, 0.9704, 0.6151], ["O", 0.9008, 0.2005, 0.8023], ["Al", 0.0428, 0.5612, 0.9377], ["Al", 0.7365, 0.5076, 0.5831], ["O", 0.0297, 0.735, 0.5294], ["Al", 0.1404, 0.37, 0.6637], ["Al", 0.5283, 0.1408, 0.7302], ["O", 0.7256, 0.7638, 0.3284], ["O", 0.7334, 0.011, 0.9346], ["O", 0.4531, 0.5607, 0.052], ["O", 0.7695, 0.221, 0.9971], ["Sc", 0.9933, 0.6007, 0.6487], ["O", 0.6895, 0.1302, 0.6929], ["Sc", 0.7666, 0.6009, 0.8619], ["O", 0.7099, 0.0587, 0.4292], ["Al", 0.4443, 0.3937, 0.0309], ["Al", 0.3566, 0.1325, 0.1274], ["O", 0.5061, 0.2066, 0.5697], ["Sc", 0.2742, 0.71, 0.813], ["Sc", 0.5926, 0.1286, 0.0413], ["O", 0.4213, 0.4032, 0.8709], ["O", 0.0893, 0.4872, 0.3404], ["Al", 0.0293, 0.8991, 0.7783], ["O", 0.1205, 0.027, 0.8262], ["Al", 0.1035, 0.0421, 0.0921], ["Al", 0.4446, 0.0693, 0.5114], ["O", 0.0962, 0.0368, 0.251], ["Al", 0.9427, 0.4566, 0.3807], ["O", 0.8362, 0.8394, 0.0957], ["Al", 0.2159, 0.0695, 0.3754], ["O", 0.365, 0.5989, 0.6921], ["O", 0.8893, 0.5414, 0.506], ["O", 0.3576, 0.8448, 0.2459], ["O", 0.8698, 0.5537, 0.2773], ["Al", 0.1526, 0.83, 0.5638], ["O", 0.9938, 0.6411, 0.0682], ["O", 0.5947, 0.7948, 0.6236], ["Al", 0.9008, 0.5173, 0.1268], ["O", 0.4651, 0.0059, 0.6577], ["O", 0.3435, 0.0963, 0.2807], ["O", 0.0884, 0.1598, 0.4268], ["O", 0.6373, 0.3457, 0.4403], ["Al", 0.9783, 0.1963, 0.3175], ["O", 0.0321, 0.2639, 0.1882], ["O", 0.5737, 0.4438, 0.6553], ["O", 0.5866, 0.18, 0.8725], ["Al", 0.7067, 0.8176, 0.1841], ["O", 0.7791, 0.6292, 0.6823], ["O", 0.9785, 0.8625, 0.929], ["Al", 0.456, 0.8489, 0.6622], ["O", 0.0431, 0.741, 0.2852], ["O", 0.3709, 0.1622, 0.7824], ["O", 0.1098, 0.2064, 0.6701], ["O", 0.3309, 0.7439, 0.997], ["Al", 0.7416, 0.3797, 0.0057], ["O", 0.7823, 0.8237, 0.5337], ["Sc", 0.6842, 0.3594, 0.2684], ["Al", 0.7474, 0.1414, 0.8468], ["O", 0.1913, 0.9018, 0.4088], ["O", 0.7941, 0.3627, 0.6248], ["O", 0.2964, 0.3657, 0.673], ["O", 0.4428, 0.2407, 0.0641]]}, "structure_after_r2scan": {"lattice_angstrom": [[10.95, -0.048, 0.157], [-0.048, 11.291, 0.116], [0.157, 0.116, 11.457]], "sites_fractional": [["Al", 0.747, 0.7883, 0.6897], ["O", 0.9247, 0.9144, 0.3817], ["O", 0.9522, 0.6167, 0.8301], ["O", 0.6324, 0.9555, 0.217], ["Al", 0.8903, 0.2129, 0.1097], ["Al", 0.3012, 0.5651, 0.5486], ["O", 0.6597, 0.5976, 0.4823], ["Sc", 0.7383, 0.2169, 0.54], ["Al", 0.506, 0.3631, 0.5413], ["Al", 0.0394, 0.1158, 0.5605], ["Al", 0.4616, 0.9677, 0.2473], ["O", 0.012, 0.4184, 0.7276], ["O", 0.0025, 0.4332, 0.0221], ["O", 0.8857, 0.0985, 0.5481], ["O", 0.287, 0.4201, 0.0819], ["Al", 0.3551, 0.8106, 0.4104], ["Al", 0.267, 0.7949, 0.1302], ["O", 0.761, 0.5508, 0.0445], ["Al", 0.7076, 0.0758, 0.2823], ["Al", 0.4771, 0.5086, 0.7603], ["O", 0.2966, 0.0973, 0.5107], ["Al", 0.9851, 0.7974, 0.0594], ["O", 0.6223, 0.191, 0.2231], ["O", 0.8577, 0.1208, 0.2396], ["O", 0.2002, 0.5797, 0.9215], ["O", 0.886, 0.3089, 0.3929], ["O", 0.7782, 0.413, 0.8621], ["Sc", 0.5231, 0.7366, 0.939], ["O", 0.9925, 0.121, 0.016], ["O", 0.6066, 0.728, 0.1032], ["Sc", 0.8938, 0.7127, 0.4023], ["O", 0.5708, 0.5967, 0.8458], ["O", 0.2648, 0.6666, 0.4262], ["Al", 0.315, 0.2998, 0.8168], ["O", 0.4232, 0.8157, 0.8091], ["O", 0.5801, 0.5187, 0.2621], ["O", 0.1627, 0.2778, 0.8797], ["O", 0.1377, 0.7911, 0.7321], ["O", 0.5995, 0.3998, 0.0779], ["Al", 0.0464, 0.1629, 0.8676], ["Al", 0.6023, 0.5671, 0.115], ["O", 0.4649, 0.9522, 0.4078], ["O", 0.2172, 0.1398, 0.0637], ["Sc", 0.1438, 0.3182, 0.0594], ["Al", 0.1595, 0.621, 0.317], ["Al", 0.2952, 0.5794, 0.0515], ["Sc", 0.2495, 0.0776, 0.6863], ["Al", 0.8248, 0.9693, 0.4864], ["Al", 0.0673, 0.8908, 0.3243], ["Al", 0.6416, 0.7578, 0.4703], ["O", 0.4189, 0.4796, 0.4732], ["O", 0.8649, 0.8915, 0.7405], ["O", 0.1269, 0.875, 0.0935], ["O", 0.3238, 0.826, 0.5766], ["O", 0.7084, 0.7753, 0.8588], ["O", 0.2351, 0.6456, 0.1794], ["Al", 0.5311, 0.572, 0.3957], ["O", 0.4535, 0.0126, 0.0935], ["O", 0.4937, 0.7234, 0.4104], ["Al", 0.8742, 0.3484, 0.7563], ["Al", 0.8147, 0.8831, 0.9088], ["O", 0.1538, 0.5136, 0.584], ["O", 0.8232, 0.3627, 0.1499], ["O", 0.0913, 0.9755, 0.6143], ["O", 0.9012, 0.2005, 0.8064], ["Al", 0.0422, 0.563, 0.9403], ["Al", 0.7334, 0.5072, 0.5856], ["O", 0.0305, 0.7374, 0.5374], ["Al", 0.1464, 0.3718, 0.6555], ["Al", 0.529, 0.1377, 0.7299], ["O", 0.7291, 0.7668, 0.3291], ["O", 0.7321, 0.0098, 0.9314], ["O", 0.4571, 0.5616, 0.0444], ["O", 0.7679, 0.2195, 0.0038], ["Sc", 0.9937, 0.5975, 0.6482], ["O", 0.6929, 0.1279, 0.6927], ["Sc", 0.7652, 0.5961, 0.8601], ["O", 0.6998, 0.0575, 0.4341], ["Al", 0.4447, 0.394, 0.0265], ["Al", 0.3565, 0.1322, 0.1234], ["O", 0.5117, 0.2068, 0.572], ["Sc", 0.2732, 0.7123, 0.8146], ["Sc", 0.5944, 0.1276, 0.0376], ["O", 0.4201, 0.4025, 0.8707], ["O", 0.0942, 0.4846, 0.3434], ["Al", 0.0278, 0.9044, 0.7717], ["O", 0.1146, 0.0334, 0.8188], ["Al", 0.1037, 0.0382, 0.0989], ["Al", 0.4541, 0.0681, 0.5095], ["O", 0.1091, 0.0241, 0.251], ["Al", 0.9426, 0.4574, 0.3825], ["O", 0.8347, 0.8418, 0.0927], ["Al", 0.2217, 0.0678, 0.3736], ["O", 0.363, 0.6024, 0.6919], ["O", 0.8915, 0.5406, 0.5063], ["O", 0.3543, 0.8454, 0.2458], ["O", 0.8711, 0.5514, 0.2782], ["Al", 0.1541, 0.8346, 0.5687], ["O", 0.9931, 0.6444, 0.0667], ["O", 0.5931, 0.791, 0.6239], ["Al", 0.8996, 0.5181, 0.1303], ["O", 0.4661, 0.0053, 0.6546], ["O", 0.3481, 0.098, 0.2745], ["O", 0.0896, 0.1552, 0.4179], ["O", 0.6336, 0.3497, 0.4398], ["Al", 0.9751, 0.2009, 0.3208], ["O", 0.0315, 0.2593, 0.1877], ["O", 0.573, 0.4463, 0.6527], ["O", 0.5869, 0.1783, 0.8698], ["Al", 0.7051, 0.8169, 0.1857], ["O", 0.7811, 0.6268, 0.6827], ["O", 0.9761, 0.8595, 0.9187], ["Al", 0.454, 0.8491, 0.6637], ["O", 0.0506, 0.7398, 0.2961], ["O", 0.3704, 0.1604, 0.7824], ["O", 0.1165, 0.2135, 0.6495], ["O", 0.3316, 0.744, 0.9987], ["Al", 0.7437, 0.3784, 0.0103], ["O", 0.7839, 0.8225, 0.5336], ["Sc", 0.6707, 0.3559, 0.2663], ["Al", 0.7469, 0.1386, 0.8427], ["O", 0.1958, 0.9033, 0.4164], ["O", 0.7923, 0.3621, 0.6284], ["O", 0.3046, 0.3636, 0.6767], ["O", 0.4429, 0.2401, 0.0553]]}, "run_times": ["r²SCAN and HSE06 on the channel's crystal in our DFT code (4 atoms): 11 s on 16 vCPUs (Intel Xeon).", "melt and quench of the insulator on the channel with PET-MAD, 10 runs (302 atoms): 1,037 to 1,952 s each on 16 vCPUs (AMD EPYC, Intel Xeon).", "r²SCAN relaxation of the stack in our DFT code, 10 runs (392 atoms): 285 to 1,495 s each on 16 vCPUs (AMD EPYC, Intel Xeon).", "melt, quench and vibrations of the glass with PET-MAD, on its energy's gradient, 6 runs (125 atoms): 2,497 to 2,616 s each on 4 vCPUs (Intel Xeon).", "r²SCAN relaxation of the glass in our DFT code, 6 runs (125 atoms): 159 to 371 s each on 16 vCPUs (Intel Xeon).", "levels of the glass in our DFT code, once with HSE06 and twice with dielectric-dependent PBE0, 6 runs (125 atoms): 276 to 1,041 s each on 16 vCPUs (Intel Xeon)."]}